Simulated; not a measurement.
{"formula": "NaZn2(HPO4)(PO4)", "space_group": "P-1", "property": "electric field gradients and quadrupole couplings", "method": {"name": "r²SCAN", "program": "dft", "known_error": "In our tests on 74 crystals, 83 quadrupole couplings of various elements lay typically 10% from the measured ones, and within 25% four times in five, though small ones can be far off."}, "notes": ["The gradients are for atoms at rest. Vzz is the tensor's principal value of largest size. A coupling is the size of eQVzz/h, for the isotope's tabulated quadrupole moment Q (Stone, IAEA, INDC(NDS)-0833, 2021). A site's number counts its element's sites in the structure's order.", "Our tests had no ²H. Where water or a CH₃, NH₃ or NH₄ group turns, a measured coupling is an average, and can be far smaller.", "The remaining notes are on the crystal's structure and ground state.", "The gap in r²SCAN is typically 20 to 30% too narrow, by our tests."], "caution": "Some of these results are doubtful; see the notes after them.", "structure": {"cell": {"a": 5.107, "b": 8.599, "c": 8.774, "alpha": 96.76, "beta": 100.57, "gamma": 106.01}, "sites": [["Na", "2i", 0.0881, 0.3126, 0.3073], ["Zn", "2i", 0.1729, 0.8826, 0.1071], ["Zn", "2i", 0.2759, 0.3874, 0.7386], ["H", "2i", 0.4164, 0.9292, 0.6244], ["P", "2i", 0.3436, 0.7436, 0.4194], ["P", "2i", 0.408, 0.25, 0.06], ["O", "2i", 0.0896, 0.5937, 0.3469], ["O", "2i", 0.2244, 0.1153, 0.1297], ["O", "2i", 0.2258, 0.2376, 0.8911], ["O", "2i", 0.2941, 0.814, 0.5834], ["O", "2i", 0.3078, 0.7719, 0.9487], ["O", "2i", 0.368, 0.8804, 0.3205], ["O", "2i", 0.3881, 0.3049, 0.551], ["O", "2i", 0.4394, 0.4133, 0.1619]], "relaxed_in": "r²SCAN", "starting_structure": "a measured one from the Crystallography Open Database"}, "values": {"sites": {"Na": {"Vzz_1e21_V_per_m2": -0.46, "asymmetry": 0.15, "Vzz_axis": "towards a neighbouring O", "isotope": "23Na", "quadrupole_coupling_size_MHz": 1.16, "highest_NQR_line_MHz": 0.581}, "Zn1": {"Vzz_1e21_V_per_m2": -2.97, "asymmetry": 0.95, "isotope": "67Zn", "quadrupole_coupling_size_MHz": 8.77, "highest_NQR_line_MHz": 2.34}, "Zn2": {"Vzz_1e21_V_per_m2": 2.44, "asymmetry": 0.79, "isotope": "67Zn", "quadrupole_coupling_size_MHz": 7.21, "highest_NQR_line_MHz": 1.97}, "H": {"Vzz_1e21_V_per_m2": 2.84, "asymmetry": 0.13, "isotope": "2H", "quadrupole_coupling_size_MHz": 0.196, "highest_NQR_line_MHz": 0.154}, "P1": {"Vzz_1e21_V_per_m2": 2.64, "asymmetry": 0.43}, "P2": {"Vzz_1e21_V_per_m2": 1.86, "asymmetry": 0.21}, "O1": {"Vzz_1e21_V_per_m2": 9.06, "asymmetry": 0.41, "isotope": "17O", "quadrupole_coupling_size_MHz": 5.61, "highest_NQR_line_MHz": 1.63}, "O2": {"Vzz_1e21_V_per_m2": 9.24, "asymmetry": 0.43, "isotope": "17O", "quadrupole_coupling_size_MHz": 5.72, "highest_NQR_line_MHz": 1.66}, "O3": {"Vzz_1e21_V_per_m2": 8.79, "asymmetry": 0.87, "isotope": "17O", "quadrupole_coupling_size_MHz": 5.44, "highest_NQR_line_MHz": 1.47}, "O4": {"Vzz_1e21_V_per_m2": 11.6, "asymmetry": 0.98, "isotope": "17O", "quadrupole_coupling_size_MHz": 7.2, "highest_NQR_line_MHz": 1.91}, "O5": {"Vzz_1e21_V_per_m2": 9.8, "asymmetry": 0.32, "isotope": "17O", "quadrupole_coupling_size_MHz": 6.06, "highest_NQR_line_MHz": 1.78}, "O6": {"Vzz_1e21_V_per_m2": 9.26, "asymmetry": 0.58, "isotope": "17O", "quadrupole_coupling_size_MHz": 5.73, "highest_NQR_line_MHz": 1.63}, "O7": {"Vzz_1e21_V_per_m2": 8.4, "asymmetry": 0.7, "isotope": "17O", "quadrupole_coupling_size_MHz": 5.2, "highest_NQR_line_MHz": 1.45}, "O8": {"Vzz_1e21_V_per_m2": 10.0, "asymmetry": 0.26, "isotope": "17O", "quadrupole_coupling_size_MHz": 6.21, "highest_NQR_line_MHz": 1.84}}}, "ground_state": {"method": "r²SCAN", "program": "dft", "energy_above_hull_meV_per_atom": 0, "magnetic_order": "none"}, "notes_on_the_results": {"notes": ["Where the asymmetry is near 1, Vzz's sign and axis say little."]}, "run_times": {"this_property": ["r²SCAN single point with electric field gradients (28 atoms, 126 k-points): 17 s on 16 vCPUs (AMD EPYC)."]}}